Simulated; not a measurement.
{"formula": "Ti3Mo2Au", "space_group": "P4/mmm", "property": "relaxed structure and formation energy", "method": {"name": "r²SCAN", "program": "our DFT code", "known_error": "On alloys and other crystals with few anions or none in our tests, it missed measured formation enthalpies by 0.05 eV per atom and volumes by 1.5% on average. Its competing phases and elements may have used any of our builds. Put on one zero, their energies agreed within 0.13 meV per atom in nine of ten, but about one magnetic run in fifty ended in another state."}, "notes": ["A learned potential took the relaxation's first steps, and DFT finished it. No distortion of lower symmetry was looked for, except any that an order of spins or orbitals brings, so the crystal may be unstable against one.", "The values with spin–orbit coupling rest on a further run, with no atom moved. All the others leave it out. In our tests on six compounds, our DFT code and VASP differed by 0.01 eV per atom on average in the coupling's effect on the formation energy.", "The hull is built from a list of measured and predicted phases of these elements, in the same method. Most of those were relaxed by a learned potential and then loosely by DFT, which in a few left the potential's cell as it was.", "In our tests the cohesive energies of 22 transition metals missed by 0.4 eV per atom on average, and a compound carries its elements' errors in proportion.", "The states at the Fermi level are averaged over about 0.1 eV.", "A label such as Ti1 counts that element's sites, in the structure's order.", "The formation energy is relative to ω-Ti (lower in r²SCAN than its usual form), bcc Mo and fcc Au.", "Our list of phases has no other structure of this formula, so none was compared."], "structure": {"cell": {"a": 3.204, "c": 9.413}, "sites": [["Ti", "1a", 0, 0, 0], ["Ti", "2g", 0, 0, 0.3178], ["Mo", "2h", 0.5, 0.5, 0.1686], ["Au", "1d", 0.5, 0.5, 0.5]], "relaxed_in": "r²SCAN", "before_relaxation": {"source": "a calculated one from the Alexandria database", "space_group": "P4/mmm", "cell": {"a": 3.217, "c": 9.459}, "sites": [["Ti", "1a", 0, 0, 0], ["Ti", "2g", 0, 0, 0.3161], ["Mo", "2h", 0.5, 0.5, 0.1679], ["Au", "1d", 0.5, 0.5, 0.5]]}}, "values": {"formation_energy_eV_per_atom": -0.256, "energy_above_hull_meV_per_atom": 43, "cohesive_energy_eV_per_atom": 5.05, "band_gap_eV": 0.0, "states_at_fermi_level_per_eV_per_atom": 0.92, "unenhanced_sommerfeld_coefficient_mJ_per_K2_per_mol_of_atoms": 2.16, "density_g_per_cm3": 9.15, "volume_Å3_per_atom": 16.1, "magnetic_order": "none", "formation_energy_with_spin_orbit_eV_per_atom": -0.27, "band_gap_with_spin_orbit_eV": 0.0, "states_at_fermi_level_with_spin_orbit_per_eV_per_atom": 0.91, "dimensions_of_bonding": 3, "is_polar": false, "nearest_neighbours_Å": {"Ti–Mo": 2.67, "Ti–Au": 2.84}, "neighbours": {"Ti1": "8 Mo at 2.77 Å and 6 Ti (2 at 2.99 and 4 at 3.20 Å)", "Ti2": "4 Mo at 2.67 Å, 4 Au at 2.84 Å and 6 Ti (1 at 2.99, 4 at 3.20 and 1 at 3.43 Å)", "Mo": "8 Ti (4 at 2.67 and 4 at 2.77 Å), 1 Au at 3.12 Å and 5 Mo (1 at 3.17 and 4 at 3.20 Å)", "Au": "8 Ti at 2.84 Å, 2 Mo at 3.12 Å and 4 Au at 3.20 Å"}, "lowest_mixture_of_other_formulas": [{"formula": "Ti3Au", "space_group": "Pm-3n", "share_of_atoms": 0.4, "formation_energy_eV_per_atom": -0.387, "structure_is_from": "the Materials Project"}, {"formula": "TiMo4", "space_group": "R-3m", "share_of_atoms": 0.333, "formation_energy_eV_per_atom": -0.137, "structure_is_from": "OQMD"}, {"formula": "Ti2MoAu", "space_group": "P4/mmm", "share_of_atoms": 0.267, "formation_energy_eV_per_atom": -0.371, "structure_is_from": "OQMD"}], "energy_above_that_mixture_meV_per_atom": 43}, "notes_on_the_results": {"notes": ["No lower state came from starting with parallel or opposed spins."]}, "run_times": {"relaxation_and_ground_state": ["The learned potential PET-MAD, first guess at the structure, which DFT may not use (6 atoms): 14 s on 4 vCPUs (AMD EPYC).", "Our DFT code, r²SCAN single point, 19 runs: from 4 s (6 atoms, 384 k-points, light settings) to 30 s (12 atoms, 192 k-points, spin-polarised, light settings) on 4 vCPUs (AMD EPYC), summing to 4.4 min.", "Our DFT code, r²SCAN relaxation (6 atoms, 384 k-points, 4 steps): 13 s on 4 vCPUs (AMD EPYC).", "Our DFT code, r²SCAN single point with band energies (6 atoms, 432 k-points, bands at 211 k-points): 17 s on 4 vCPUs (AMD EPYC).", "Our DFT code, r²SCAN single point with density of states (6 atoms, 243 k-points, 1,944-point k-mesh for the density of states): 7 s on 4 vCPUs (AMD EPYC).", "Our DFT code, r²SCAN+SOC single point with density of states (6 atoms, 243 k-points, 1,944-point k-mesh for the density of states): 15 s on 16 vCPUs (AMD EPYC).", "Together these used 25 vCPU-minutes."]}}